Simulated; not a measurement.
{"formula": "TlBaPS4", "space_group": "P2_1/m", "property": "orbital make-up of the electronic states", "method": {"name": "r²SCAN+rVV10, with Löwdin's projections of the states", "program": "our DFT code", "known_error": "In our tests on 61 crystals, our DFT code and VASP agreed within 0.05 eV on a centre and 1 point on a share nine times in ten, but another choice of orbitals often changes a share by 10 to 60% of itself, and typically moves a centre by 0.1 eV, or by 0.3 for an early metal's d and 0.7 for a metal's p."}, "notes": ["Our DFT code projects the states on free atoms' orbitals, made orthogonal by Löwdin's method, and our own script averages over energy, so counts and shares are approximate.", "A shell's centre is the mean energy of the middle 80% of its filled states, over all its element's atoms, and its marks are the means around their 10% and 90% points. Its count includes its share of the bonds, so a formally empty shell has one too.", "Energies are from the valence-band top, and states are counted down to −17 eV. A shell may have gaps between its marks, so its centre is a mean and needn't be a level. Weight in a distant band can pull a mark far out, and the centre too.", "The shares of the highest filled and the lowest empty state are means over any states that are degenerate with them. Those within 0.3 eV can differ, since a flatter band nearby can outweigh that state.", "The rest of the states lies in shells that aren't named, such as most elements' outer s, or in no orbital, as between the atoms. Most metals' empty p shells aren't projected on, so their neighbours' counts and shares take in part of that weight.", "The empty d shell of Ba is projected on for the shares, and not for the counts.", "The d shell of Ba is wide enough to take in part of the neighbours' states, so its weight in the filled states can be too high.", "These states are calculated without spin–orbit coupling, which would split Ba 5p and Tl 6p.", "The remaining notes are on the crystal's structure and ground state.", "The gap in r²SCAN+rVV10 is typically 20 to 30% too narrow, by our tests."], "structure": {"cell": {"a": 6.616, "b": 6.679, "c": 8.879, "beta": 107.82}, "sites": [["Tl", "2e", 0.2028, 0.25, 0.4203], ["Ba", "2e", 0.2769, 0.25, 0.9652], ["P", "2e", 0.6781, 0.25, 0.7761], ["S", "2e", 0.8183, 0.25, 0.0202], ["S", "2e", 0.8927, 0.25, 0.6559], ["S", "4f", 0.5155, 0.5044, 0.2777]], "relaxed_in": "r²SCAN+rVV10", "starting_structure": "a calculated one from the Alexandria database"}, "values": {"filled_shells": {"Tl 6s": {"electrons_per_atom": 1.9, "centre_eV": -3.66, "lower_mark_eV": -5.3, "upper_mark_eV": -0.6}, "Tl 6p": {"electrons_per_atom": 0.9, "centre_eV": null, "lower_mark_eV": null, "upper_mark_eV": -0.8}, "Ba 5p": {"electrons_per_atom": 6.0, "centre_eV": -11.83, "lower_mark_eV": -12.8, "upper_mark_eV": -11.4}, "P 3p": {"electrons_per_atom": 2.8, "centre_eV": null, "lower_mark_eV": null, "upper_mark_eV": -4.1}, "S 3p": {"electrons_per_atom": 4.7, "centre_eV": -1.97, "lower_mark_eV": -5.5, "upper_mark_eV": -0.4}}, "shares_within_0.3_eV_of_the_valence_band_top_percent": {"S 3p": 89, "Tl 6s": 5, "Ba 5d": 2, "Tl 6p": 1, "the rest": 2}, "shares_within_0.3_eV_of_the_conduction_band_bottom_percent": {"Tl 6p": 29, "S 3p": 26, "Ba 5d": 12, "P 3p": 2, "Tl 6s": 1, "the rest": 30}, "shares_of_the_highest_filled_state_percent": {"S 3p": 98, "Ba 5d": 1, "the rest": 1}, "shares_of_the_lowest_empty_state_percent": {"S 3p": 28, "Tl 6p": 27, "Ba 5d": 14, "Tl 6s": 1, "the rest": 30}}, "ground_state": {"method": "r²SCAN+rVV10", "program": "our DFT code", "energy_above_hull_meV_per_atom": 0, "magnetic_order": "none"}, "notes_on_the_results": {"notes": ["Part of Tl 6p lies far down, among the s bands, which pull its lower mark down to −13.4 eV, and can pull its centre too, which comes out at −3.92 eV, so neither is given as a value.", "Part of P 3p lies far down, among the s bands, which pull its lower mark down to −12.8 eV, and can pull its centre too, which comes out at −7.44 eV, so neither is given as a value.", "The highest energy at which Ba 5p holds most of the states is −11.33 eV, and the next band begins 1.05 eV above that."]}, "run_times": {"this_property": ["Our DFT code, r²SCAN+rVV10 single point with density of states, 2 runs (14 atoms, 48 k-points, 567-point k-mesh for the density of states): 39 to 78 s each on 16 vCPUs.", "Of these, the runs added for the analysis of the shells (methods run: r²SCAN+rVV10) used 21 vCPU-minutes.", "Of these, the runs added for the analysis of the band edges (methods run: r²SCAN+rVV10) used 10 vCPU-minutes.", "A calculation may also rest on runs that weren't added for it."]}}